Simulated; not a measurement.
{"formula": "Nd2Fe2O3Se2", "space_group": "I4/mmm", "property": "electric field gradients and quadrupole couplings", "method": {"name": "r²SCAN", "program": "our DFT code", "known_error": "In our tests on 74 crystals, none a known magnet or with a U, 83 quadrupole couplings lay typically 10% from the measured ones, but small ones can be far off, and in four salts with nearly degenerate d orbitals Fe's Mössbauer splittings were mostly 1.6 to 3 times too large."}, "notes": ["The gradients are for atoms at rest. Vzz is the tensor's principal value of largest size. A coupling is the size of eQVzz/h, for the isotope's tabulated quadrupole moment Q (Stone, IAEA, INDC(NDS)-0833, 2021). A site's number counts its element's sites in the structure's order.", "Any hyperfine field from the 4f moments of Nd is left out.", "The remaining notes are on the crystal's structure and ground state.", "Nd is calculated as trivalent, with its 4f electrons held in the core, so their moment and levels are left out. Its PAW file is pslibrary's, regenerated with an added f projector that was set by agreement with VASP.", "r²SCAN can choose the wrong magnetic order, or give one to a crystal that really has none.", "r²SCAN puts the magnetic metals Cr, Fe and Co too low in energy beside many of their compounds, so this crystal's energy above the hull may be too high."], "caution": "The crystal's structure or ground state is in some doubt; see the notes after the results.", "values": {"sites": {"Nd": {"Vzz_1e21_V_per_m2": null}, "Fe": {"Vzz_1e21_V_per_m2": 8.09, "asymmetry": 0.36}, "O1": {"Vzz_1e21_V_per_m2": -4.98, "asymmetry": 0.11, "Vzz_axis": "along c", "isotope": "17O", "quadrupole_coupling_size_MHz": 3.08, "highest_NQR_line_MHz": 0.922}, "O2": {"Vzz_1e21_V_per_m2": 0.68, "asymmetry": 0.0, "Vzz_axis": "along c", "isotope": "17O", "quadrupole_coupling_size_MHz": 0.421, "highest_NQR_line_MHz": 0.126}, "Se": {"Vzz_1e21_V_per_m2": -3.39, "asymmetry": 0.0}}}, "structure": {"cell": {"a": 4.021, "c": 18.731}, "sites": [["Nd", "4e", 0, 0, 0.1863], ["Fe", "4c", 0, 0.5, 0], ["O", "2a", 0, 0, 0], ["O", "4d", 0, 0.5, 0.25], ["Se", "4e", 0, 0, 0.403]], "relaxed_in": "r²SCAN", "starting_structure": "a calculated one from the Materials Project"}, "ground_state": {"method": "r²SCAN", "program": "our DFT code", "energy_above_hull_meV_per_atom": 47, "magnetic_order_without_4f_moments": "antiferromagnetic"}, "notes_on_the_results": {"notes": ["In 10²¹ V/m², Vzz comes out as +10.9 (asymmetry 0.00) at Nd. That isn't given as a value, since the 4f electrons are frozen as a round shell, which leaves out their own gradient.", "By Löwdin's projections, O1's p orbital along the axis of Vzz holds 1.80 electrons, and the two across it 1.69 each on average; O2's p orbital along the axis of Vzz holds 1.66 electrons, and the two across it 1.65 each on average. These counts move charge from anions to cations, so they compare only between sites with like neighbours, and to about 0.03 electron. In our tests an imbalance of under 0.2 electron followed the gradient poorly.", "The gradients are those of the magnetic state, whose order, uneven filling of the orbitals or slight distortion can give a site a gradient or an asymmetry that the structure's symmetry forbids. Where it makes a site's atoms differ, the largest is given. Vzz runs from −3.39 to −1.06 at Se. An NQR line leaves out the hyperfine field of that order, which would split it.", "The remaining notes are on the crystal's structure and ground state.", "Without a U, the gap in r²SCAN of a compound with moments on an open d shell can be several times too narrow."]}, "run_times": {"this_property": ["Our DFT code, r²SCAN single point with electric field gradients (36 atoms, 98 k-points, spin-polarised): 47 s on 16 vCPUs (AMD EPYC).", "Our DFT code, r²SCAN single point (36 atoms, 98 k-points, spin-polarised): 79 s on 16 vCPUs (AMD EPYC).", "Together these used 34 vCPU-minutes."]}}